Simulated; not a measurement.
{"formula": "Ca5Zn6", "space_group": "Cmmm", "property": "plasma frequency and Fermi velocity", "method": {"name": "r²SCAN", "program": "The DFT code and BoltzTraP2 26.3.1", "known_error": "In our tests on 28 metals, its plasma frequencies missed the measured ones by 13% in the median and were mostly too high, most of all in the magnets Fe and FeSn, at 1.7 and 2.6 times the measured."}, "notes": ["BoltzTraP2 interpolated the bands from 2416 irreducible k-points. The sums over the Fermi surface are at 300 K, without spin–orbit coupling. The plasma frequency is Drude's, unscreened. All electrons are taken to have one mean free path λ, which isn't calculated. Correlations that make electrons heavier are left out."], "structure": {"cell": {"a": 4.422, "b": 30.503, "c": 4.069}, "sites": [["Ca", "2a", 0, 0, 0], ["Ca", "4i", 0, 0.3838, 0], ["Ca", "4j", 0, 0.1947, 0.5], ["Zn", "4i", 0, 0.2727, 0], ["Zn", "4j", 0, 0.084, 0.5], ["Zn", "4j", 0, 0.4592, 0.5]], "relaxed_in": "r²SCAN", "starting_structure": "a calculated one from the Alexandria database"}, "values": {"plasma_frequency_eV": 4.39, "rms_fermi_velocity_1e5_m_per_s": 4.81, "resistivity_times_mean_free_path_1e-16_ohm_m2": 13.7, "lowest_plasma_frequency_eV": 3.12, "highest_plasma_frequency_eV": 5.29, "resistivity_times_mean_free_path_along_best_axis_1e-16_ohm_m2": 9.37, "resistivity_times_mean_free_path_along_worst_axis_1e-16_ohm_m2": 23.7}, "ground_state": {"method": "r²SCAN", "program": "dft", "energy_above_hull_meV_per_atom": 13, "magnetic_order": "none"}, "notes_on_the_results": {"notes": ["The plasma frequency is 5.29 eV along a, 4.49 along c and 3.12 along b, with a root mean square of 4.39. On their own k-mesh, these sums have 0.79 states per eV and atom at the Fermi level.", "The resistivity times λ is 9.37 × 10⁻¹⁶ Ω m² along a, 14.1 along c and 23.7 along b, with a harmonic mean of 13.7."]}, "run_times": {"this_property": ["r²SCAN single point with band energies, 10 runs (11 atoms, 168 k-points): from 14 s (bands at 65 k-points) to 58 s (bands at 1,208 k-points) on 16 vCPUs (AMD EPYC), summing to 5.0 min.", "BoltzTraP2, band interpolation and Boltzmann transport, 5 runs (11 atoms, 11 bands): from 6 s (65 irreducible k-points) to 44 s (2,416 irreducible k-points) on 4 vCPUs (AMD EPYC), summing to 75 s.", "Together these used 85 vCPU-minutes."]}}